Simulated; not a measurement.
{"what": "the N 1s XPS line, atom by atom", "series": ["the N 1s line in this stack, by the atom's bonds and depth, with typical atoms of the commonest and the most unlike bondings"], "stack": "h-BN on monolayer MoS₂", "model": "The clean cell has 330 atoms and is 11.4 × 19.8 Å in the plane. It repeats 6 Å of monolayer MoS₂ and 10 Å of h-BN, with no vacuum. The periodic stack alternates unstrained monolayer MoS₂ with three layers of h-BN, which are turned to fit its cell and compressed by about 0.3%. No bond crosses the van der Waals gaps. Its atoms and its period were relaxed in r²SCAN+rVV10, from one relative shift of the layers.", "method": "XPS binding energies by ΔSCF in VASP 6.6.1, with plane waves to 420 eV and PAW potentials, in the screened hybrid HSE06, the meta-GGA r²SCAN and the GGA PBEsol, each self-consistent. A binding energy is the total energy with one core electron taken from one atom, less the ground state's, with the atoms held. The valence electrons relax about the hole. The hole is spherical and has no spin, and the other core electrons are frozen, so there are no multiplets, spin–orbit splittings, satellites or widths. The structures were relaxed beforehand in our DFT code's HSE06 with D3(BJ). The runs have the one k-point (¼, ¼, ¼). The electron leaves the cell, and the hole's periodic images are removed by this study's own solution of Komsa and Pasquarello's model, with the layers' calculated optical permittivities. That leaves a lone hole at its nearest interface, with the thick layer on each side going on for ever, and with any layer of under 8.5 Å between them as it is. No layer has free carriers. That model has 0.5 Å of vacuum on each side of the monolayer, which best fitted the calculated potential about holes in such stacks. The PAW files are B_GW, Mo_sv, N and S_GW. VASP's warning from BRMIX comes once, as a charged cell's run starts from neutral atoms' densities, and is harmless there. Where mixing didn't settle, a run went on by direct minimisation, and any error from FEXCP is that first try's.", "known_errors": "Against measurements, this study's HSE06 values (r²SCAN's at metals) were off on average by 0.32 eV (28.4%) in 55 shifts of atoms at interfaces or defects (with the right sign in 50 of the 51 of 0.3 eV or more), 0.33 eV (12.1%) in 16 shifts between layers (with the right sign in 16 of the 16 of 0.3 eV or more) and 0.42 eV (42% of a typical shift of 1 eV) in 38 lines counted from another element's or from a metal's Fermi level. Our marks are 25% with nine right signs in ten for each of the first two groups, and 0.5 eV for the third. By those, the first misses. Without GeO₂'s values, whose miss led us to change Ge's PAW file, the first group was 0.29 eV (26.6%) off, and the first misses. 49 more measured values have no calculated one. A measured peak's assignment to a bonding is itself often inferred, and some were measured on another shell, as Ga's and Ge's 3d. As a test of the frozen core, HSE06's shifts between gas molecules were set against all-electron ΔSCF in PySCF: N 1s was, on average over 5 shifts, 0.07 eV (2%) off. In r²SCAN, a cell of twice the area moved six shifts in three clean stacks by up to 0.04 eV (4% of a shift of 1 eV), and a 4 × 4 mesh of k-points by up to 0.01. A shift between two layers includes this model's interface dipole. Its error can only be judged from the band offsets, which have the functional's own error too.", "conventions": "A shift is positive where the binding energy is higher, and counts from a layer's mean line in the clean stack: N 1s from that of the h-BN. A mean line is that of the layer's regular inner atoms, with their mean initial state and the mean screening of up to three of them. A shift's initial-state part is that of the core's Kohn–Sham level in the ground state, and its final-state part is the rest, which comes from how the hole is screened. Each binding energy is calculated as a difference from the same line in a gas, and put on an absolute scale by the measured N 1s at 405.56 eV in NH₃ (as given in Huang, J. Chem. Theory Comput., 20, 7990, 2024). A shift uses no measured value. The valence edge of monolayer MoS₂ is the lone sheet's, at the layer's middle in the clean stack, in each functional's own bands, and a crystal's includes spin–orbit coupling. Its distance from this cell's last filled level is our DFT code's, with r²SCAN's for PBEsol. A measurement from the Fermi level is higher by that level's height over the edge. An IAO charge is an atom's charge in our DFT code's intrinsic atomic orbitals, in HSE06, without the hole. Atoms keep their numbers in the clean stack. A depth counts from the plane that divides two layers, which an interface's own atoms can lie on either side of. Interface 1 is monolayer MoS₂ under h-BN. Interface 2 is monolayer MoS₂ over h-BN.", "mean_lines": [{"line": "N 1s", "layer": "h-BN", "inner_atoms": 42, "of_which_a_hole_counts_in_the_mean": 1, "shift_eV": "the zero", "N 1s binding energy from the valence edge of monolayer MoS₂, eV": {"HSE06": 396.22, "r²SCAN": 396.49, "PBEsol": 396.85}, "standard_deviation_of_their_initial_state_shifts_in_PBEsol_eV": 0.0, "slope_of_the_layer's_initial_state_shifts_along_z_in_PBEsol_eV_per_nm": 0.0, "part of the line that is screening by the other layers, in the continuum model, eV": -0.03}], "atoms_with_a_hole": [{"atom": "N167", "place": "1.8 Å into the h-BN from interface 1", "bonds_angstrom": {"B166": 1.441, "B172": 1.441, "B130": 1.442}, "bond_angles_degrees": [120, 120, 120], "iao_charge": -0.46, "N 1s shift, eV": {"HSE06": -0.08, "r²SCAN": -0.08, "PBEsol": -0.08}, "parts_of_PBEsol's_shift_eV": {"initial_state": 0.01, "final_state": -0.09}}, {"atom": "N297", "place": "5.1 Å into the h-BN from interface 1", "bonds_angstrom": {"B294": 1.441, "B126": 1.441, "B290": 1.441}, "bond_angles_degrees": [120, 120, 120], "iao_charge": -0.46, "N 1s shift, eV": {"HSE06": 0.0, "r²SCAN": 0.0, "PBEsol": 0.0}, "parts_of_PBEsol's_shift_eV": {"initial_state": 0.0, "final_state": 0.0}}], "agreement_of_the_functionals_on_those_shifts": {"margin": 0.1, "all methods": {"on_each_atom's_sign": {"agree": 0, "disagree": 0, "too_close_to_tell": 2}, "on_each_pair's_order": {"agree": 0, "disagree": 0, "too_close_to_tell": 1}}, "r²SCAN against HSE06": {"on_each_atom's_sign": {"agree": 0, "disagree": 0, "too_close_to_tell": 2}, "on_each_pair's_order": {"agree": 0, "disagree": 0, "too_close_to_tell": 1}, "mean_difference": 0.0, "mean_absolute_difference_as_percent_of_the_mean_size": null, "mean_absolute_difference_in_changes_between_atoms_as_percent_of_their_mean_size": null}, "PBEsol against HSE06": {"on_each_atom's_sign": {"agree": 0, "disagree": 0, "too_close_to_tell": 2}, "on_each_pair's_order": {"agree": 0, "disagree": 0, "too_close_to_tell": 1}, "mean_difference": 0.0, "mean_absolute_difference_as_percent_of_the_mean_size": null, "mean_absolute_difference_in_changes_between_atoms_as_percent_of_their_mean_size": null}}, "PBEsol's initial-state shifts of all the N atoms, with no hole": [{"layer": "h-BN", "bonded_to": "three B", "atoms": 126, "mean_eV": 0.01, "range_eV": [-0.01, 0.04]}], "median minutes for one hole on 32 CPUs, with each functional starting from the last one's orbitals": {"PBEsol": 4.3, "r²SCAN": 6.4, "HSE06": 34.3}, "run_times": ["single points of the ground state in VASP, in PBEsol, then r²SCAN, then HSE06 (330 atoms): 2,645 s on 32 vCPUs (AMD EPYC).", "single points with a core hole in VASP, in PBEsol, then r²SCAN, then HSE06, 2 runs (330 atoms): 2,637 to 2,764 s each on 32 vCPUs (AMD EPYC)."]}